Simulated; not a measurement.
{"kind": "the pinning of a ferroelectric domain wall by a point defect", "material": "AlN", "phase": "wurtzite (P6₃mc), whose non-polar parent has flat hexagonal layers. That phase is assumed, and needn't be the stable one, nor switch in practice", "condition": "on its own relaxed lattice", "wall": "180° wall on (11-20), the armchair inversion boundary", "defect": "In in place of Al, neutral", "site": "at (0.333, 0.667, 0) of the non-polar parent's cell", "method": "Plane-wave PAW DFT at 0 K, with no applied field and no zero-point energy, in our DFT code, whose builds are named with the runs below. The main method is r²SCAN+rVV10, on whose forces the structures were relaxed. The periodic cell has 240 sites and two walls, and is 23 Å long. Its vectors are held at the clean cell's, midway through a step. The defect repeats every 9.9 Å along the wall, one to 107 Å², and every energy is for that area. One wall was put at 6 places, 1.6 Å apart. At each, the defect began on its own site, wherever the switching had carried that, and its diffusion wasn't searched. Deep in a domain the defect lies 7.0 Å or more from either wall. Each time DFT relaxed it, the learned potential PET-MAD then relaxed 11 shaken copies, and DFT tried the lowest other forms that it found, and those from the wall's other places, if any. A wall's stated distance leaves out any slide or lean of under a fifth of a step. At its lowest place, the host's moves and any empty site count from a clean cell whose wall lies only about there, which can shift them by 0.1 Å or more. A climbing elastic band joins each place to the next. It began on the clean wall's path, and on another too where PET-MAD found a lower one from other orders of the moving rows. The wall was held flat, so that all the rows of atoms in one plane reverse together, and PET-MAD proposed the band's steps. A wall that moves row by row meets lower barriers. The values in r²SCAN, PBEsol, LDA and HSE06 are single points on the main method's structures, stretched to each one's own lattice, which tend to agree better than separate relaxations would. Our DFT code's energies are on a shifted 2×2×1 k-mesh, at a cutoff of 540 eV (510 in HSE06). Its search for lower electronic states was on for each of those points, which were closed shells, without spin.", "numerical_checks": "For 55 cases in AlN, GaN and ZnO, a cell of 1.5 or 2 times the area, with longer columns, changed 54 bindings by 0.012 eV on average (7% of their mean size, and 0.15 eV at most, though some under 0.04 eV rose by half or more), and one by 0.22 eV, or 46% (GaN's N vacancy with a charge of +3, which took another form in the wider cell). But the barrier through the defect, less the clean wall's, fell in 46 of the 47 that have one, on average by about 100% of its mean size, and in nine enough to change its sign. For three defects in PbTiO₃, at 2.25 times the area, those two changes were 27% and 87%. For six at HfO₂'s Pbca wall, at twice the area, they were 7% and 104%, and for a charged vacancy the second changed sign. At another of HfO₂'s (010) walls three bindings fell by 8 to 38%, most for a charged vacancy that had held the wall partway through a step. So barriers, and such bindings, hold only for the cell that is named. Other walls of fluorites, and the niobates, hadn't been compared so. In 16 cases VASP's bindings on the same structures differed by 4% on average. Three times as many shaken copies changed none of 15 defects in AlN, HfO₂ and PbTiO₃ by over 1 meV, but shakes can miss a lower form altogether. Only fluorites can have had such starts, and the method says if they did. ", "series": ["The 180° wall on (11-20), the armchair inversion boundary, in AlN, on its own relaxed lattice, with a defect at (0.333, 0.667, 0) of the non-polar parent's cell, in a supercell of 240 sites, changing the defect"], "lab_check": "No measured barrier or binding energy was found, nor any directly measured wall energy, so those are unchecked. The main method met five of six marks on walls' structure and gap, which were set beforehand. At GaN's (10-10) wall one domain's Ga layers lie 7.5 pm along c from the other's N layers, against a measured 8 ± 1 (7% less), and the wall expands by 4.7 pm, against 0 ± 4, which is the miss (1.7% of the planes' spacing; Labat et al., doi:10.1021/acsnano.5b03857). That plane is lower than (11-20), as is seen. The gap there is unchanged within 0.4%, where luminescence suggests a fall of 0.55% (arXiv:1607.04036). That met its mark only barely, so small changes of a gap shouldn't be trusted. In GaN with 31% Sc, the steps between facing columns are 2% larger for the metals, and 15% smaller for N, than those imaged in a film that its authors modelled at that share (arXiv:2312.08645).", "frame": "The wall lies in the xy plane, with the domain A above it and B below, and a step moves it upwards, so that B grows. From the non-polar parent, A's cations are shifted against its anions towards +x, and B's towards −x, and at a 90° wall both towards +z as well. A row is a line of atoms along x.", "meanings": "The binding energy is how far the lowest of the wall's places lies below the defect deep in the domain that it prefers. It's about zero or negative for a defect that repels the wall. The highest climb is the largest rise from any place to a later one as the wall passes, where steps beyond those calculated are taken to have the clean barrier.", "binding_energy_eV": {"r²SCAN+rVV10": 0.016, "r²SCAN": 0.016, "PBEsol": 0.012, "LDA": 0.011, "HSE06": 0.015}, "energy_deep_in_B_less_that_deep_in_A_eV": {"r²SCAN+rVV10": 0.0, "r²SCAN": 0.0, "PBEsol": 0.0, "LDA": 0.0, "HSE06": 0.0}, "clean_wall's_barrier_eV": {"r²SCAN+rVV10": 2.042, "r²SCAN": 2.048, "PBEsol": 1.873, "LDA": 1.946, "HSE06": 2.017}, "barrier_of_the_step_through_the_defect_upwards_and_downwards_eV": {"r²SCAN+rVV10": [2.003, 2.002], "r²SCAN": [2.015, 2.015], "PBEsol": [1.837, 1.837], "LDA": [1.908, 1.908], "HSE06": [1.988, 1.988]}, "highest_climb_to_pass_the_defect_upwards_and_downwards_eV": {"r²SCAN+rVV10": [2.259, 2.259], "r²SCAN": [2.267, 2.267], "PBEsol": [2.067, 2.067], "LDA": [2.145, 2.145], "HSE06": [2.227, 2.227]}, "agreement": "Every method puts the defect's binding energy to the wall within 0.02 of zero. The methods agree on the sign of the barrier of the step through the defect, as the mean of its two directions, less the clean wall's, and span 30% of the largest value. The methods agree on the sign of the highest climb to pass the defect, in the harder direction, less the clean wall's barrier, and span 11% of the largest value.", "as_the_wall_passes": {"states": ["defect deep in A", "wall 3.9 Å below the defect", "top of band 1", "wall 2.3 Å below the defect", "top of band 2", "wall 0.8 Å below the defect", "top of band 3", "wall 0.8 Å above the defect", "top of band 4", "wall 2.3 Å above the defect", "top of band 5", "wall 3.9 Å above the defect", "defect deep in B"], "energies_eV": {"r²SCAN+rVV10": [0.0, -0.016, 2.103, 0.098, 2.244, 0.161, 2.163, 0.161, 2.243, 0.098, 2.103, -0.016, 0.0], "r²SCAN": [0.0, -0.016, 2.106, 0.096, 2.251, 0.166, 2.18, 0.166, 2.251, 0.096, 2.106, -0.016, 0.0], "PBEsol": [0.0, -0.012, 1.933, 0.091, 2.055, 0.137, 1.974, 0.137, 2.055, 0.092, 1.933, -0.011, 0.0], "LDA": [0.0, -0.011, 2.008, 0.094, 2.134, 0.146, 2.054, 0.146, 2.134, 0.094, 2.008, -0.011, 0.0], "HSE06": [0.0, -0.015, 2.072, 0.091, 2.212, 0.157, 2.145, 0.157, 2.212, 0.091, 2.072, -0.015, 0.0]}}, "in_r²SCAN+rVV10": {"clean_wall_energy_mJ_per_m2": 299, "single_domain": {"lattice_Å": {"a": 3.104, "c": 4.973}, "change_of_polarisation_as_the_wall_passes_by_Berry_phases_µC_per_cm2": 269.7}, "deep_in_A": {"In in place of Al": {"distances_to_the_nearest_counter_ions_Å": [2.09, 2.09, 2.09, 2.11, 3.04], "Bader_charge": 1.56}, "furthest_move_of_a_host_atom": "N, by 0.21 Å"}, "deep_in_B": {"In in place of Al": {"distances_to_the_nearest_counter_ions_Å": [2.09, 2.09, 2.09, 2.11, 3.04], "Bader_charge": 1.56}, "furthest_move_of_a_host_atom": "N, by 0.21 Å"}, "at_the_lowest_of_the_wall's_places": {"In in place of Al": {"distances_to_the_nearest_counter_ions_Å": [2.09, 2.09, 2.1, 2.11, 3.04], "Bader_charge": 1.56}, "furthest_move_of_a_host_atom": "N, by 0.21 Å"}}, "from_the_last_filled_level_to_the_first_empty_one_on_the_k-mesh_deep_in_A_deep_in_B_and_at_the_lowest_place_eV": {"r²SCAN+rVV10": [5.31, 5.31, 5.28], "HSE06": [6.1, 6.1, 6.07], "with_the_walls_and_no_defect": {"r²SCAN+rVV10": 5.43, "HSE06": 6.19}}, "structure_in_r²SCAN+rVV10": {"about": "The atoms within 3.9 Å of the defect at the lowest of the wall's places, in Å from it.", "atoms": ["In 0.000 0.000 0.000", "N -0.650 -0.988 1.723", "N -0.650 1.988 0.000", "N -0.655 -0.992 -1.726", "N 2.114 -0.001 -0.001", "N -3.041 0.000 0.001", "Al -2.517 -0.913 -1.590", "Al -2.519 -0.912 1.588", "Al -2.520 1.831 0.003", "Al 2.545 -0.906 1.576", "Al 2.546 1.817 0.002", "Al -0.008 0.016 -3.132", "Al 2.548 -0.909 -1.581", "Al 0.009 -2.719 -1.591", "Al 0.005 -2.722 1.588", "Al 0.005 2.733 1.572", "Al 0.008 2.735 -1.573", "Al 0.006 -0.007 3.159", "N -0.569 1.787 -3.085", "N -0.577 -3.570 0.000", "N 1.912 0.002 -3.089", "N -0.577 1.793 3.108", "N 1.903 -2.682 -1.557", "N 1.903 2.694 -1.547", "N 1.907 -2.685 1.560", "N 1.907 2.691 1.551", "N 1.908 -0.004 3.109"]}, "run_times": ["r²SCAN+rVV10 relaxation of the unit cell in our DFT code, with starts or steps proposed by the learned potential PET-MAD, and its Berry phases (4 atoms): 26 s on 8 vCPUs (AMD EPYC).", "r²SCAN+rVV10 relaxations and elastic bands of a clean wall in our DFT code, with starts or steps proposed by the learned potential PET-MAD (60 atoms): 322 s on 8 vCPUs (AMD EPYC).", "r²SCAN+rVV10 single points in our DFT code, with a search for lower electronic states (60 atoms): 61 s on 8 vCPUs (AMD EPYC).", "r²SCAN+rVV10 relaxations and elastic bands of the clean wall in the defect's cell, in our DFT code, with starts or steps proposed by the learned potential PET-MAD (240 atoms): 3,493 s on 16 vCPUs (AMD EPYC).", "r²SCAN+rVV10 relaxations of the defect with the wall at one place, in our DFT code, with starts or steps proposed by the learned potential PET-MAD, 8 runs (240 atoms): 144 to 239 s each on 16 vCPUs (AMD EPYC, Intel Xeon).", "r²SCAN+rVV10 relaxations in our DFT code, where the defect's forms at the wall's places differed, from each other's: 9 s on 16 vCPUs (AMD EPYC).", "r²SCAN+rVV10 elastic bands of one step of the wall, in our DFT code, with starts or steps proposed by the learned potential PET-MAD, 5 runs (240 atoms): 933 to 1,740 s each on 16 vCPUs (AMD EPYC).", "r²SCAN+rVV10 single points in our DFT code, with a search for lower electronic states, 2 runs (240 atoms): 378 to 649 s each on 16 vCPUs (AMD EPYC).", "r²SCAN relaxation of the unit cell in our DFT code, with starts or steps proposed by the learned potential PET-MAD, and its Berry phases (4 atoms): 22 s on 8 vCPUs (AMD EPYC).", "r²SCAN single points in our DFT code, with a search for lower electronic states, 2 runs (240 atoms): 486 to 807 s each on 16 vCPUs (AMD EPYC, Intel Xeon).", "PBEsol relaxation of the unit cell in our DFT code, with starts or steps proposed by the learned potential PET-MAD, and its Berry phases (4 atoms): 20 s on 8 vCPUs (AMD EPYC).", "PBEsol single points in our DFT code, with a search for lower electronic states, 2 runs (240 atoms): 165 to 355 s each on 16 vCPUs (AMD EPYC).", "LDA relaxation of the unit cell in our DFT code, with starts or steps proposed by the learned potential PET-MAD, and its Berry phases (4 atoms): 17 s on 8 vCPUs (AMD EPYC).", "LDA single points in our DFT code, with a search for lower electronic states, 2 runs (240 atoms): 189 to 363 s each on 16 vCPUs (AMD EPYC).", "HSE06 relaxation of the unit cell in our DFT code, with starts or steps proposed by the learned potential PET-MAD (4 atoms): 19 s on 8 vCPUs (AMD EPYC).", "HSE06 single points in our DFT code, with a search for lower electronic states (240 atoms): 85 s on one H200.", "HSE06 single points in our DFT code, with a search for lower electronic states (240 atoms): 174 s on one H100."]}